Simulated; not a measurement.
{"formula": "CuSiO3", "space_group": "R-3", "property": "magnetic ground state among collinear orders", "method": {"name": "r²SCAN", "program": "dft", "known_error": "On insulators without a U in our tests, it told rightly whether a magnet has a net moment or is an antiferromagnet in 124 of 135, missed measured ordered moments by 0.4 μB on average, and gave an order to 9 of 22 that really have none."}, "notes": ["The moments are spins alone, and a site's is that within a sphere whose radius is about 0.4 of its atom's shortest bond."], "caution": "Some of these results are doubtful; see the notes after them.", "values": {"magnetic_order": "antiferromagnetic", "kind_of_order_is_decided_in_this_method": true, "net_moment_μB_per_formula_unit": 0.0, "site_moments_μB": {"Cu": [0.67, -0.67]}, "list_of_orders": [{"order": "the ground state's order (spins opposed in all of the Cu–Cu pairs at 2.91 Å and all at 3.13 Å)", "energy_meV_per_magnetic_atom": -21}, {"order": "spins opposed in none of the Cu–Cu pairs at 2.91 Å and all at 3.13 Å", "energy_meV_per_magnetic_atom": -15.1}, {"order": "spins opposed in all of the Cu–Cu pairs at 2.91 Å and 2/3 at 3.13 Å", "energy_meV_per_magnetic_atom": -14.7}, {"order": "spins opposed in 2/3 of the Cu–Cu pairs at 2.91 Å and 2/3 at 3.13 Å", "energy_meV_per_magnetic_atom": -13.2}, {"order": "parallel spins", "energy_meV_per_magnetic_atom": 0}]}, "structure": {"cell": {"a": 14.459, "c": 7.736}, "sites": [["Cu", "18f", 0.0101, 0.4089, 0.4448], ["Si", "18f", 0.0423, 0.825, 0.5373], ["O", "18f", 0.0166, 0.7173, 0.4304], ["O", "18f", 0.0574, 0.5544, 0.3751], ["O", "18f", 0.0707, 0.1817, 0.4154]], "relaxed_in": "r²SCAN", "starting_structure": "a measured one from the Crystallography Open Database"}, "ground_state": {"method": "r²SCAN", "program": "dft", "energy_above_hull_meV_per_atom": 50}, "notes_on_the_results": {"notes": ["By their coarse meshes of k-points, the list's energies can be several meV off.", "Spins are opposed in all of the Cu–Cu pairs at 2.92 Å and in all at 3.13 Å.", "This is the lowest state found from 14 collinear starts. The list's distances and energies, per Cu, are from rougher runs with fewer k-points, on the structure relaxed from parallel spins. With the two compared states relaxed and with the full k-points, this state lies 22 meV per Cu below parallel spins. The list leaves out further states, from −12.0 up.", "Without a U, the gap in r²SCAN of a compound with moments on an open d shell can be several times too narrow."]}}